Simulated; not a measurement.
{"series": "surface segregation, as the strain changes (dopant: C; its sublattice: anion sites; crystal: GaAs; face: (110); cover: none)", "what_changes": "the strain", "about": "These values are gathered from the members' own records, and the series may have further members that aren't given here. A pair of members is compared in the methods that have both. The methods disagree on it if two put it in opposite orders, each by more than any stated margin, and it's otherwise too close to tell if one is within that margin. Signs are counted likewise. A percentage is null where the mean size is within the margin. Agreement between methods doesn't show that they're right.", "quantities": [{"quantity": "the segregation energy from a deep layer to the lowest site in the outermost layer of the atoms that it replaces, with any cover left in place, in eV", "methods_and_checks": ["Plane-wave PAW DFT on slabs in the DFT code, with no zero-point terms. The structures were relaxed with r²SCAN+rVV10, and any other method is a single point on those. This sort of step missed our check against measurements. Against 6 measured segregation enthalpies on Si(001) and Ge(001), r²SCAN+rVV10 was off by 0.29 eV on average (53% of their mean size), and too low in 4. On the same structures the error was 0.30 eV (53%) in HSE06-D3(BJ), 0.26 eV (47%) in rev-vdW-DF2, 0.28 eV (51%) in RPBE. Of 9 differences over 0.3 eV between those cases, r²SCAN+rVV10 had the right sign in 8, and was off by 0.39 eV (72%) on average. The references are all one laboratory's, from growth that may not have reached equilibrium, and no compound was checked. RPBE has no dispersion term, so can put a state that dispersion binds, as it does a large adsorbed molecule, far too high. The methods' agreement is therefore also counted without it. "], "members": [{"member": "strained by −3.0% in its plane", "note": "The program warned of one of its states in HSE06-D3(BJ).", "r²SCAN+rVV10": 0.51, "HSE06-D3(BJ)": 0.26, "rev-vdW-DF2": 0.87, "RPBE": 0.79}, {"member": "none", "note": "The program warned of one of its states in HSE06-D3(BJ).", "r²SCAN+rVV10": 0.14, "HSE06-D3(BJ)": -0.13, "rev-vdW-DF2": 0.53, "RPBE": 0.45}, {"member": "strained by +3.0% in its plane", "note": "The program warned of one of its states in HSE06-D3(BJ).", "r²SCAN+rVV10": -0.13, "HSE06-D3(BJ)": -0.4, "rev-vdW-DF2": 0.22, "RPBE": 0.11}], "agreement": {"margin": 0.03, "all methods but RPBE": {"on_each_member's_sign": {"agree": 1, "disagree": 2}, "on_each_pair's_order": {"agree": 3, "disagree": 0}}, "all methods": {"on_each_member's_sign": {"agree": 1, "disagree": 2}, "on_each_pair's_order": {"agree": 3, "disagree": 0}}, "HSE06-D3(BJ) against r²SCAN+rVV10": {"on_each_member's_sign": {"agree": 2, "disagree": 1}, "on_each_pair's_order": {"agree": 3, "disagree": 0}, "mean_difference": -0.263, "mean_absolute_difference_as_percent_of_the_mean_size": 101.3, "mean_absolute_difference_in_changes_between_members_as_percent_of_their_mean_size": 3.1}, "rev-vdW-DF2 against r²SCAN+rVV10": {"on_each_member's_sign": {"agree": 2, "disagree": 1}, "on_each_pair's_order": {"agree": 3, "disagree": 0}, "mean_difference": 0.367, "mean_absolute_difference_as_percent_of_the_mean_size": 141.0, "mean_absolute_difference_in_changes_between_members_as_percent_of_their_mean_size": 6.3}, "RPBE against r²SCAN+rVV10": {"on_each_member's_sign": {"agree": 2, "disagree": 1}, "on_each_pair's_order": {"agree": 3, "disagree": 0}, "mean_difference": 0.277, "mean_absolute_difference_as_percent_of_the_mean_size": 106.4, "mean_absolute_difference_in_changes_between_members_as_percent_of_their_mean_size": 10.9}}}, {"quantity": "the segregation energy from a deep layer to the lowest site in the second outermost layer of the atoms that it replaces, with any cover left in place, in eV", "methods_and_checks": ["Plane-wave PAW DFT on slabs in the DFT code, with no zero-point terms. The structures were relaxed with r²SCAN+rVV10, and any other method is a single point on those. This sort of step missed our check against measurements. Against 6 measured segregation enthalpies on Si(001) and Ge(001), r²SCAN+rVV10 was off by 0.29 eV on average (53% of their mean size), and too low in 4. On the same structures the error was 0.30 eV (53%) in HSE06-D3(BJ), 0.26 eV (47%) in rev-vdW-DF2, 0.28 eV (51%) in RPBE. Of 9 differences over 0.3 eV between those cases, r²SCAN+rVV10 had the right sign in 8, and was off by 0.39 eV (72%) on average. The references are all one laboratory's, from growth that may not have reached equilibrium, and no compound was checked. RPBE has no dispersion term, so can put a state that dispersion binds, as it does a large adsorbed molecule, far too high. The methods' agreement is therefore also counted without it. "], "members": [{"member": "strained by −3.0% in its plane", "note": "The program warned of one of its states in HSE06-D3(BJ).", "r²SCAN+rVV10": -0.08, "HSE06-D3(BJ)": -0.1, "rev-vdW-DF2": -0.02, "RPBE": -0.05}, {"member": "none", "note": "The program warned of one of its states in HSE06-D3(BJ).", "r²SCAN+rVV10": -0.15, "HSE06-D3(BJ)": -0.2, "rev-vdW-DF2": -0.07, "RPBE": -0.08}, {"member": "strained by +3.0% in its plane", "note": "The program warned of one of its states in HSE06-D3(BJ).", "r²SCAN+rVV10": -0.22, "HSE06-D3(BJ)": -0.26, "rev-vdW-DF2": -0.15, "RPBE": -0.18}], "agreement": {"margin": 0.03, "all methods but RPBE": {"on_each_member's_sign": {"agree": 2, "disagree": 0, "too_close_to_tell": 1}, "on_each_pair's_order": {"agree": 3, "disagree": 0}}, "all methods": {"on_each_member's_sign": {"agree": 2, "disagree": 0, "too_close_to_tell": 1}, "on_each_pair's_order": {"agree": 2, "disagree": 0, "too_close_to_tell": 1}}, "HSE06-D3(BJ) against r²SCAN+rVV10": {"on_each_member's_sign": {"agree": 3, "disagree": 0}, "on_each_pair's_order": {"agree": 3, "disagree": 0}, "mean_difference": -0.0367, "mean_absolute_difference_as_percent_of_the_mean_size": 24.4, "mean_absolute_difference_in_changes_between_members_as_percent_of_their_mean_size": 21.4}, "rev-vdW-DF2 against r²SCAN+rVV10": {"on_each_member's_sign": {"agree": 2, "disagree": 0, "too_close_to_tell": 1}, "on_each_pair's_order": {"agree": 3, "disagree": 0}, "mean_difference": 0.07, "mean_absolute_difference_as_percent_of_the_mean_size": 46.7, "mean_absolute_difference_in_changes_between_members_as_percent_of_their_mean_size": 14.3}, "RPBE against r²SCAN+rVV10": {"on_each_member's_sign": {"agree": 3, "disagree": 0}, "on_each_pair's_order": {"agree": 2, "disagree": 0, "too_close_to_tell": 1}, "mean_difference": 0.0467, "mean_absolute_difference_as_percent_of_the_mean_size": 31.1, "mean_absolute_difference_in_changes_between_members_as_percent_of_their_mean_size": 28.6}}}]}